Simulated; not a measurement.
{"formula": "Zr", "space_group": "P6_3/mmc", "property": "the elastic constants, and the bulk, shear and Young's moduli", "method": {"name": "small strains, starting from the crystal as relaxed in r²SCAN", "program": "our DFT code", "run_in": "r²SCAN", "as_run": ["Our DFT code strained the relaxed crystal, in r²SCAN."], "in_general": "The cell is strained slightly along each independent direction, its atoms are relaxed, and the elastic constants are read from the stresses, in the ground state's own method and magnetic order. The moduli are Hill's means for a dense polycrystal at 0 K. They say how a perfect crystal gives at first, and nothing of when it yields or breaks. Our DFT code, VASP or ABINIT gives the forces and stresses, and our own scripts fit the constants to them. Outside our DFT code they also relax the atoms, and they correct VASP's stress for its cutoff."}, "notes": ["Our DFT code strained the relaxed crystal, in r²SCAN."], "values": {"bulk_modulus_in_GPa": 95, "shear_modulus_in_GPa": 41, "Young's_modulus_in_GPa": 108}, "structure": {"cell": {"a": 3.246, "c": 5.153}, "sites": [["Zr", "2c", "1/3", "2/3", 0.25]], "relaxed_in": "r²SCAN", "starting_structure": "a measured one from the Crystallography Open Database"}, "notes_on_the_results": {"notes": ["Elastic constants in GPa (atoms relaxed under strains of about 2%, x along a and y in the plane of a and b): C₁₁ = 154, C₁₂ = 63.4, C₁₃ = 63.6, C₃₃ = 169, C₄₄ = 33.8.", "A polycrystal, by Hill's mean: bulk modulus 95.3 GPa, shear modulus 41.1 GPa, Young's modulus 108 GPa, Poisson's ratio 0.31."]}, "run_times": {"this_calculation": ["Our DFT code, r²SCAN relaxation in a fixed cell for the elastic constants, 4 runs (2 atoms, 10,000 k-points): from 3 s (1 step) to 44 s (3 steps) on 16 vCPUs (AMD EPYC), summing to 76 s."]}}